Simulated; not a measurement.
{"formula": "BN", "space_group": "F-43m", "property": "a dopant's or impurity's charge states, levels and formation energy", "of": {"defect": "Cr on B's site"}, "series": ["Guests on B's site in BN (F-43m)", "Cr on B's site in different crystals"], "results": {"r²SCAN": {"method": {"name": "r²SCAN supercell at one k-point, searched from several starting structures in PBEsol, corrected for its size, and set against HSE06's band edges", "program": "VASP 6.6.1 for the supercells and the alignment of the band edges, and our DFT code for the host's permittivities, gap in HSE06 and competing phases, with our own scripts for the search, the relaxations and the size correction", "known_error": "As it's run here, against 45 measured levels of 3d metals on a site (19 in Si or Ge), this method was 0.21 eV off on average, or 17% of the gap (101% at worst), and mostly too high, where guessing mid-gap is 24% off. Any that it didn't find in the gap (8) count as at its edge. That missed our pass mark, since it often mistook the change from one guest to another. As it's run here, 30 levels of 3d metals were 0.19 eV from measured ones on average, or 22% of their mean depth, and mostly too high. Any that it didn't find in the gap (1) count as at its edge. The tests of the method as it's run here weren't blind: the calculation, and our rules for which values count, were refined after results on those cases had been seen, though nothing was fitted to them. With earlier builds and no larger supercell, a blind test passed our mark on 28 levels of Ti to Cu, nearly all in tetrahedral semiconductors, whose depths were 0.18 eV from measured ones on average (21% of the mean depth), though both in gaps of over 3.5 eV were 0.8 eV too high. Formation energies were checked only for 8 interstitial 3d metals in Si, and were 0.43 eV (16%) from measured ones on average, and mostly too low.", "formation_energies": "They are VASP's, and aren't shifted to our DFT code's, since no repeat in that code gave one. Only one of the host's elements is set by our DFT code's formation energy of the host. VASP's PAW files here are lighter, and on 247 binary compounds such files' formation energies differed from our DFT code's by 2% on average, but by up to 0.6 eV an ion in oxides."}, "values": {"stable_charges": null, "transition_levels": null, "formation_energy_with_fermi_level_at_valence_band_top_eV": null, "formation_energy_with_fermi_level_in_mid_gap_eV": null}}, "HSE06": {"method": {"name": "HSE06 supercell at one k-point, with the atoms relaxed from where r²SCAN left them after a search in PBEsol, and corrected for its size", "program": "Our DFT code, after the semilocal runs in VASP 6.6.1, with our own scripts for the search, the relaxations and the size correction", "known_error": "As it's run here, against 45 measured levels of 3d metals on a site (19 in Si or Ge), this method was 0.18 eV off on average, or 16% of the gap (101% at worst), where guessing mid-gap is 24% off. Any that it didn't find in the gap (7) count as at its edge. That missed our pass mark, since it often mistook the change from one guest to another. As it's run here, 30 levels of 3d metals were 0.18 eV from measured ones on average, or 21% of their mean depth. Any that it didn't find in the gap (5) count as at its edge. The tests of the method as it's run here weren't blind: the calculation, and our rules for which values count, were refined after results on those cases had been seen, though nothing was fitted to them."}, "values": {"stable_charges": null, "transition_levels": null}}, "DD-RSH-CAM": {"method": {"name": "DD-RSH-CAM supercell at one k-point, with the atoms relaxed from where r²SCAN left them after a search in PBEsol, and corrected for its size", "program": "Our DFT code, after the semilocal runs in VASP 6.6.1, with our own scripts for the search, the relaxations and the size correction", "known_error": "As it's run here, against 42 measured levels of 3d metals on a site (19 in Si or Ge), this method was 0.23 eV off on average, or 19% of the gap (89% at worst), where guessing mid-gap is 24% off. Any that it didn't find in the gap (7) count as at its edge. That missed our pass mark, since it often mistook the change from one guest to another. It gave no value for 3 more. As it's run here, 27 levels of 3d metals were 0.44 eV from measured ones on average, or 51% of their mean depth. We count that as a miss. Any that it didn't find in the gap (7) count as at its edge. It gave no value for 3 more, which may be the harder ones. The tests of the method as it's run here weren't blind: the calculation, and our rules for which values count, were refined after results on those cases had been seen, though nothing was fitted to them."}, "values": {"stable_charges": null, "transition_levels": null}}}, "explaining_quantities": {"about": "These are for the first supercell, and the charges that came out stable, except those whose energy is only an estimate. Each functional relaxes from the last one's structure, and stops once it's predicted to gain under 8 meV more (16 in r²SCAN, after its first step), so distances may be a few hundredths of an Å off its own minimum, or still the last one's. One k-point can split bonds that should be equal, by as much as 6% for a soft centre in a narrow gap, and so a splitting of that size doesn't show a real distortion. A guest's move off its site may be false too. Orbitals are Kohn–Sham ones at the supercell's one k-point, which misses the band edges, and count from that functional's own valence-band top with no correction for the cell's charge, so they aren't transition levels. The nearest atoms needn't all be bonded.", "host_band_edges_on_r²SCAN's_structure_with_the_mean_potentials_aligned": {"r²SCAN": {"valence_band_top_eV": 0.0, "conduction_band_bottom_eV": 4.98}, "HSE06": {"valence_band_top_eV": -0.7, "conduction_band_bottom_eV": 5.09}}, "r²SCAN": {"moments_and_shares": "within VASP's atomic spheres", "nearest_atoms_of_the_replaced_atom_Å": {"N": [1.56, 1.56, 1.56, 1.56]}, "by_charge": {"+1": {"is_settled": false, "no_atom_moved_in_this_functional": true, "nearest_atoms_Å": {"N": [1.76, 1.76, 1.77, 1.77]}, "guest_off_its_site_Å": 0.02, "largest_move_of_a_host_atom_Å": 0.21, "the_cell's_moment_μB": 2, "moment_on_the_guest_μB": 1.82, "highest_filled_orbital": {"eV": -0.21, "percent_on_the_guest": 53}, "lowest_empty_orbital": {"eV": 2.93, "percent_on_the_guest": 65}}, "0": {"is_settled": false, "nearest_atoms_Å": {"N": [1.81, 1.81, 1.81, 1.81]}, "guest_off_its_site_Å": 0.08, "largest_move_of_a_host_atom_Å": 0.29, "the_cell's_moment_μB": 3, "moment_on_the_guest_μB": 2.42, "highest_filled_orbital": {"eV": 2.79, "percent_on_the_guest": 66}, "lowest_empty_orbital": {"eV": 3.74, "percent_on_the_guest": 67}}, "-1": {"is_settled": false, "nearest_atoms_Å": {"N": [1.83, 1.83, 1.86, 1.87]}, "guest_off_its_site_Å": 0.0, "largest_move_of_a_host_atom_Å": 0.3, "the_cell's_moment_μB": 4, "moment_on_the_guest_μB": 2.92, "highest_filled_orbital": {"eV": 3.83, "percent_on_the_guest": 70}, "lowest_empty_orbital": {"eV": 4.38, "percent_on_the_guest": 67}}}}, "HSE06": {"moments_and_shares": "Hirshfeld's and Voronoi's, in our DFT code", "nearest_atoms_of_the_replaced_atom_Å": {"N": [1.56, 1.56, 1.56, 1.56]}, "by_charge": {"+1": {"is_settled": false, "nearest_atoms_Å": {"N": [1.75, 1.75, 1.76, 1.76]}, "guest_off_its_site_Å": 0.02, "largest_move_of_a_host_atom_Å": 0.2, "the_cell's_moment_μB": 2, "moment_on_the_guest_μB": 1.83, "highest_filled_orbital": {"eV": -0.29, "percent_on_the_guest": 0}, "lowest_empty_orbital": {"eV": 3.94, "percent_on_the_guest": 50}}, "0": {"is_settled": false, "nearest_atoms_Å": {"N": [1.8, 1.8, 1.81, 1.81]}, "guest_off_its_site_Å": 0.08, "largest_move_of_a_host_atom_Å": 0.29, "the_cell's_moment_μB": 3, "moment_on_the_guest_μB": 2.5, "highest_filled_orbital": {"eV": 2.33, "percent_on_the_guest": 49}, "lowest_empty_orbital": {"percent_on_the_guest": 50}}, "-1": {"is_settled": false, "nearest_atoms_Å": {"N": [1.83, 1.83, 1.85, 1.85]}, "guest_off_its_site_Å": 0.01, "largest_move_of_a_host_atom_Å": 0.3, "the_cell's_moment_μB": 4, "moment_on_the_guest_μB": 3.09, "highest_filled_orbital": {"eV": 3.56, "percent_on_the_guest": 53}, "lowest_empty_orbital": {"eV": 5.61, "percent_on_the_guest": 45}}}}, "DD-RSH-CAM": {"moments_and_shares": "Hirshfeld's and Voronoi's, in our DFT code", "nearest_atoms_of_the_replaced_atom_Å": {"N": [1.56, 1.56, 1.56, 1.56]}, "by_charge": {"+1": {"is_settled": false, "nearest_atoms_Å": {"N": [1.75, 1.75, 1.76, 1.76]}, "guest_off_its_site_Å": 0.01, "largest_move_of_a_host_atom_Å": 0.2, "the_cell's_moment_μB": 2, "moment_on_the_guest_μB": 1.93, "highest_filled_orbital": {"eV": -0.31, "percent_on_the_guest": 0}, "lowest_empty_orbital": {"percent_on_the_guest": 48}}, "0": {"is_settled": false, "nearest_atoms_Å": {"N": [1.81, 1.81, 1.81, 1.81]}, "guest_off_its_site_Å": 0.09, "largest_move_of_a_host_atom_Å": 0.29, "the_cell's_moment_μB": 3, "moment_on_the_guest_μB": 2.59, "highest_filled_orbital": {"eV": 1.71, "percent_on_the_guest": 41}, "lowest_empty_orbital": {"eV": 5.86, "percent_on_the_guest": 47}}, "-1": {"is_settled": false, "nearest_atoms_Å": {"N": [1.84, 1.84, 1.86, 1.86]}, "guest_off_its_site_Å": 0.01, "largest_move_of_a_host_atom_Å": 0.31, "the_cell's_moment_μB": 4, "moment_on_the_guest_μB": 3.21, "highest_filled_orbital": {"eV": 3.22, "percent_on_the_guest": 50}, "lowest_empty_orbital": {"eV": 6.72, "percent_on_the_guest": 36}}, "-2": {"is_settled": false, "nearest_atoms_Å": {"N": [1.87, 1.87, 1.87, 1.87]}, "guest_off_its_site_Å": 0.0, "largest_move_of_a_host_atom_Å": 0.31, "the_cell's_moment_μB": 5, "moment_on_the_guest_μB": 3.64, "highest_filled_orbital": {"eV": 4.5, "percent_on_the_guest": 51}, "lowest_empty_orbital": {"eV": 7.45, "percent_on_the_guest": 2}}}}}, "structure": {"host": {"relaxed_in": "r²SCAN", "relaxed_by": "our DFT code", "cell": {"a": 3.61}, "sites": [["B", "4a", 0, 0, 0], ["N", "4c", 0.25, 0.25, 0.25]], "starting_structure": "a measured one from the Crystallography Open Database"}, "defect_in_r²SCAN": {"supercell_vectors_Å": [[-7.219, 0.0, 7.219], [0.0, 7.219, 7.219], [-7.219, 7.219, 0.0]], "the_16_nearest_atoms_from_the_guest_by_charge_Å": {"+1, not settled": [["N", -1.02, -1.02, 1.0], ["N", 1.02, 1.02, 1.0], ["N", 1.01, -1.01, -1.04], ["N", -1.01, 1.01, -1.04], ["B", 0.0, -1.85, 1.83], ["B", -1.85, 0.0, 1.83], ["B", 1.85, 0.0, 1.83], ["B", 0.0, 1.85, 1.83], ["B", 1.84, -1.84, -0.02], ["B", -1.85, 1.85, -0.02], ["B", -1.85, -1.85, -0.02], ["B", 1.85, 1.85, -0.02], ["B", 0.0, -1.84, -1.86], ["B", 1.84, 0.0, -1.86], ["B", -1.84, 0.0, -1.87], ["B", 0.0, 1.84, -1.87]], "0, not settled": [["N", 1.08, -1.09, -0.95], ["N", -1.08, 1.09, -0.95], ["N", 1.02, 1.02, 1.1], ["N", -1.02, -1.02, 1.1], ["B", 0.03, -1.85, -1.75], ["B", -1.85, 0.03, -1.75], ["B", 1.85, -0.03, -1.75], ["B", -0.03, 1.85, -1.75], ["B", -1.83, -1.84, 0.1], ["B", 1.83, 1.84, 0.1], ["B", -1.85, 1.85, 0.07], ["B", 1.85, -1.85, 0.07], ["B", 0.01, 1.84, 1.91], ["B", -1.83, -0.01, 1.91], ["B", 1.83, 0.01, 1.91], ["B", -0.01, -1.83, 1.91]], "-1, not settled": [["N", 1.04, 1.06, 1.07], ["N", -1.04, -1.06, 1.07], ["N", -1.06, 1.08, -1.09], ["N", 1.06, -1.08, -1.09], ["B", -1.82, 1.83, -0.03], ["B", 1.82, -1.83, -0.03], ["B", 1.82, 1.83, 0.03], ["B", -1.82, -0.02, 1.83], ["B", 1.82, 0.02, 1.83], ["B", -1.82, -1.83, 0.03], ["B", 0.02, 1.83, 1.83], ["B", 1.82, -0.04, -1.84], ["B", -0.02, -1.83, 1.83], ["B", -1.83, 0.03, -1.84], ["B", -0.03, 1.83, -1.84], ["B", 0.03, -1.84, -1.84]]}}}, "notes": {"on all the methods": ["Charges from +3 to −3 were calculated, in a supercell of 128 atoms whose images lie 10.2 Å apart. There, at one mean-value k-point, away from Γ, VASP relaxed 36 defect structures with PBEsol, and then, with r²SCAN, the best at each charge that the defect held. A relaxation stops, often at its first step in the second functional, once it is predicted to gain under 4 meV more in the first or 8 meV in the second (16 after its first step), and that gain is counted. One that runs out of steps may have up to 50 meV left. The size correction (after Kumagai and Oba) uses a static permittivity of 6.9.", "Only the nearest neighbours are listed, so longer bonds may be left out.", "Every value leaves out spin–orbit coupling, which in r²SCAN hardly changes the host's gap.", "The host was relaxed with its symmetry kept. On a coarser k-mesh that both codes took, VASP's gap with the supercell's PAW files differs from our DFT code's in HSE06 by −0.008 eV (−0.1%), and in DD-RSH-CAM by −0.005 eV (−0.1%).", "DD-RSH-CAM's share of exact exchange comes from the electronic permittivity in r²SCAN, and wasn't made self-consistent. Fitted to the screening in the random-phase approximation on r²SCAN's bands, its inverse range is 1.65 Å⁻¹.", "The search can miss a lower structure. In the quickest 59 settled defects of a random sample, twelve further random starting structures at each charge that they held lowered the least energy at some Fermi level by over 0.1 eV in 8, in r²SCAN's first supercell, and by up to 1.3 eV (26% of that gap). This record's search had no such random structures.", "To scale any error here, 0.1 eV is 1.7% of this crystal's gap in HSE06. The tests and other runs of ours that the methods' notes cite mostly used earlier builds of the programs."], "on r²SCAN": ["The band edges are HSE06's, by our DFT code, 5.8 eV apart, with the top placed by VASP. Aligned by the mean electrostatic potential, HSE06's valence-band top lies 0.70 eV below r²SCAN's, and its conduction-band bottom 0.11 eV above r²SCAN's, whose gap is 4.98 eV with the supercell's settings. Unless it is said below, a deep level stays put while those edges move, so its depth changes by that edge's shift.", "The defect's levels aren't settled, since at a charge of +3 a run didn't finish or didn't settle.", "The study goes on without counting those runs of the defect, so none of the numbers below is settled.", "At a charge of +1, with two unpaired electrons and 87% of the atoms' spin on one Cr, it has 4 N at 1.76 Å, where B had 4 N at 1.56 Å. At a charge of 0, with three unpaired electrons and 90% of the atoms' spin on one Cr, it has 4 N at 1.81 Å, where B had 4 N at 1.56 Å. At a charge of −1, with four unpaired electrons and 90% of the atoms' spin on one Cr, it has 4 N at 1.83 to 1.87 Å, where B had 4 N at 1.56 Å.", "Its luminescence isn't settled, since its levels aren't, so these numbers are only for information. The atoms then move, by 1.0 amu^½ Å in mass-weighted distance, and give 0.62 eV to phonons, so the emission peaks at 2.64 eV. Of that relaxation, 0.17 eV is the correction for the cell's size, mostly for the ions' polarisation beyond it. The motion and its forces are only those within the cell. By the forces that set off that motion, the phonons' mean energy is 113 meV, and so the Huang–Rhys factor is 5.5. That makes the band 0.62 eV wide at half its height in the cold, and 0.63 eV at 300 K. The two states' parabolas cross 2.8 eV up, which is the classical barrier to capture without light. Any error in HSE06's gap passes into these energies.", "At a charge of +3 at least one starting structure didn't settle, or moved atoms too far out for this cell, and is left out. Where Cr has a partly filled d or f shell, its levels are less sure, since r²SCAN misplaces such a shell.", "The chemical potentials rest on energies at 0 K in r²SCAN, by our DFT code, of the elements, the host and any competing phases, each relaxed within its symmetry and searched for lower magnetic states in small cells. Those phases were picked from lists of known and predicted crystals by earlier calculations and learned potentials' estimates, so one may have been missed. Unmeasured cells that seem to be only the host with a little of the guest weren't counted.", "The formation energy depends only on the difference between the two chemical potentials, and other pairs may give the same."], "on HSE06": ["The defect's levels aren't settled, since at a charge of +3 a run didn't finish or didn't settle. The study goes on without counting those runs of the defect, so none of the numbers below is settled.", "Our DFT code then relaxed the perfect cell and seven of the defect's structures in HSE06, on the same lattice. The perfect cell's atoms hardly moved. The valence-band top is the perfect cell's highest level, moved by HSE06's step from its k-point to the true top, and the gap of 5.8 eV is HSE06's by our DFT code.", "At each structure's end our DFT code searched for a lower electronic state, with the net spin free. The atoms were held in that search, so it can miss a state that is lower only once they have moved. At a charge of +3 it found a state 0.06 eV lower, with a net moment of 0.0 μB, which isn't counted, since a carrier is in a band or a wide orbital there, which gains too much by exchange with itself in so small a cell.", "At a charge of +1, with two unpaired electrons and 91% of the atoms' spin on one Cr, it has 4 N at 1.76 Å, where B had 4 N at 1.56 Å. At a charge of 0, with three unpaired electrons and 83% of the atoms' spin on one Cr, it has 4 N at 1.81 Å, where B had 4 N at 1.56 Å. At a charge of −1, with four unpaired electrons and 78% of the atoms' spin on one Cr, it has 4 N at 1.84 Å, where B had 4 N at 1.56 Å.", "The defect's own relaxation in HSE06 gained 0.06 eV at +3, 0.03 eV at +2, 0.01 eV at +1, 0.01 eV at 0, 0.01 eV at −1 and 0.01 eV at −2.", "At a charge of +1 the defect can capture an electron from the conduction-band bottom, which frees 2.97 eV. Its luminescence isn't settled, since its levels aren't, so these numbers are only for information. The atoms then move, by 1.0 amu^½ Å in mass-weighted distance, and give 0.69 eV to phonons, so the emission peaks at 2.28 eV. Of that relaxation, 0.18 eV is the correction for the cell's size, mostly for the ions' polarisation beyond it. The motion and its forces are only those within the cell. By the forces that set off that motion, the phonons' mean energy is 127 meV, and so the Huang–Rhys factor is 5.4. That makes the band 0.70 eV wide at half its height in the cold, and 0.70 eV at 300 K. The two states' parabolas cross 1.9 eV up, which is the classical barrier to capture without light. Any error in HSE06's gap passes into these energies.", "At a charge of +3 at least one starting structure didn't settle, or moved atoms too far out for this cell, and is left out. Where Cr has a partly filled d or f shell, its levels are less sure, since its starting structures and spins come from semilocal functionals, and a hybrid too can misplace such a shell."], "on DD-RSH-CAM": ["The defect's levels aren't settled, since at a charge of +3 a run didn't finish or didn't settle. The study goes on without counting those runs of the defect, so none of the numbers below is settled.", "Our DFT code then relaxed the perfect cell and seven of the defect's structures in DD-RSH-CAM, on the same lattice. The perfect cell's atoms hardly moved. The valence-band top is the perfect cell's highest level, moved by DD-RSH-CAM's step from its k-point to the true top, and the gap of 6.5 eV is DD-RSH-CAM's by our DFT code. DD-RSH-CAM's share of exact exchange falls from 100% at short range to 22% at long range, which is the inverse of the crystal's electronic permittivity, and is half way between at 0.3 Å.", "At each structure's end our DFT code searched for a lower electronic state, with the net spin free. The atoms were held in that search, so it can miss a state that is lower only once they have moved. At a charge of +3 it found a state 0.35 eV lower, with a net moment of 2.0 μB, which isn't counted, since a carrier is in a band or a wide orbital there, which gains too much by exchange with itself in so small a cell.", "That puts (+1/0) 2.53 eV and (0/−1) 1.05 eV below HSE06's conduction-band bottom.", "At a charge of +1, with two unpaired electrons and 92% of the atoms' spin on one Cr, it has 4 N at 1.76 Å, where B had 4 N at 1.56 Å. At a charge of 0, with three unpaired electrons and 86% of the atoms' spin on one Cr, it has 4 N at 1.81 Å, where B had 4 N at 1.56 Å. At a charge of −1, with four unpaired electrons and 80% of the atoms' spin on one Cr, it has 4 N at 1.84 to 1.86 Å, where B had 4 N at 1.56 Å. At a charge of −2, with five unpaired electrons and 73% of the atoms' spin on one Cr, it has 4 N at 1.87 Å, where B had 4 N at 1.56 Å.", "In DD-RSH-CAM some of the charge is in a band at a charge of +2, so that state is left out.", "The defect's own relaxation in DD-RSH-CAM gained 0.11 eV at +3, 0.01 eV at +1, 0.01 eV at 0, 0.02 eV at −1 and 0.02 eV at −2.", "At a charge of +1 the defect can capture an electron from the conduction-band bottom, which frees 3.58 eV. Its luminescence isn't settled, since its levels aren't, so these numbers are only for information. The atoms then move, by 1.0 amu^½ Å in mass-weighted distance, and give 0.73 eV to phonons, so the emission peaks at 2.85 eV. Of that relaxation, 0.18 eV is the correction for the cell's size, mostly for the ions' polarisation beyond it. The motion and its forces are only those within the cell. By the forces that set off that motion, the phonons' mean energy is 125 meV, and so the Huang–Rhys factor is 5.9. That makes the band 0.71 eV wide at half its height in the cold, and 0.72 eV at 300 K. The two states' parabolas cross 2.8 eV up, which is the classical barrier to capture without light. Any error in DD-RSH-CAM's gap passes into these energies.", "At a charge of +3 at least one starting structure didn't settle, or moved atoms too far out for this cell, and is left out. Where Cr has a partly filled d or f shell, its levels are less sure, since its starting structures and spins come from semilocal functionals, and a hybrid too can misplace such a shell. That near the conduction-band bottom, and at so high a charge, (−1/−2) may not lie in the gap at all, given the error of the correction for the cell's size."]}, "run_times": ["HSE06 single point, with a search for lower states, in our DFT code, 2 runs (128 atoms): 215 to 1,768 s each on 8 vCPUs (AMD EPYC, Intel Xeon).", "HSE06 relaxation, with a search for lower states, in our DFT code, 9 runs (128 atoms): 81 to 2,271 s each on 8 vCPUs (AMD EPYC, Intel Xeon).", "HSE06 band edges of the host in our DFT code (2 atoms): 5 s on 16 vCPUs (AMD EPYC).", "DD-RSH-CAM single point, with a search for lower states, in our DFT code, 2 runs (128 atoms): 271 to 6,211 s each on 8 vCPUs (AMD EPYC, Intel Xeon).", "DD-RSH-CAM relaxation, with a search for lower states, in our DFT code, 9 runs (128 atoms): 178 to 8,566 s each on 8 vCPUs (AMD EPYC, Intel Xeon).", "DD-RSH-CAM band edges of the host in our DFT code (2 atoms): 8 s on 16 vCPUs (AMD EPYC)."]}